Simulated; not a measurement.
{"formula": "Zr2TiNi3PdAs4", "space_group": "Pm", "property": "Bader charges", "method": {"name": "r²SCAN, with Bader's analysis of the density", "program": "our DFT code", "known_error": "In our tests on over 100 crystals, our DFT code's and VASP's mean charges of an element differed by 0.01 e in the median, and by about 0.3 e at most, in perchlorates, where our DFT code's match a calculation with all the electrons."}, "notes": ["Sites are numbered by element in the order of the structure's list, and are given only where an element's atoms differ by 0.05 e or more.", "A Bader charge is not an oxidation state: in a salt it's usually smaller, and in an alloy it also counts how the atoms share the space.", "Our own script averages the atoms' charges, and gives any maximum of the density on a bond between two like atoms of a non-metal or metalloid to those atoms.", "Electrons between the atoms, as in an electride, count as an atom's unless the density has a maximum there."], "values": {"mean_charges_e": {"Zr": 1.62, "Ti": 1.43, "Ni": -0.17, "Pd": -0.48, "As": -0.92}, "charges_of_unlike_sites_e": {"Zr1": 1.58, "Zr2": 1.66, "As1": -0.72, "As2": -0.84, "As3": -1.2, "As4": -0.92}, "mean_basin_volumes_Å3": {"Zr": 13.6, "Ti": 10.3, "Ni": 13.2, "Pd": 17.8, "As": 20.5}}, "structure": {"cell": {"a": 6.35, "b": 3.78, "c": 7.374, "beta": 90.9}, "sites": [["Zr", "1a", 0, 0, 0], ["Zr", "1b", 0.0683, 0.5, 0.3735], ["Ti", "1a", 0.5004, 0, 0.873], ["Ni", "1a", 0.3852, 0, 0.2494], ["Ni", "1b", 0.1785, 0.5, 0.7472], ["Ni", "1b", 0.6724, 0.5, 0.1297], ["Pd", "1a", 0.9017, 0, 0.624], ["As", "1a", 0.3131, 0, 0.5706], ["As", "1a", 0.7551, 0, 0.3055], ["As", "1b", 0.3038, 0.5, 0.0595], ["As", "1b", 0.7644, 0.5, 0.814]], "relaxed_in": "r²SCAN", "starting_structure": "a calculated one from the Open Quantum Materials Database"}, "ground_state": {"method": "r²SCAN", "program": "our DFT code", "energy_above_hull_meV_per_atom": 37, "magnetic_order": "none"}, "run_times": {"this_property": ["Our DFT code, r²SCAN single point with Bader charges (11 atoms, 480 k-points): 33 s on 16 vCPUs (AMD EPYC)."]}}